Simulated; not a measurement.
{"formula": "Sc4Cu3Ag", "space_group": "P4/mmm", "property": "electric field gradients and quadrupole couplings", "method": {"name": "r²SCAN", "program": "dft", "known_error": "In our tests on 74 crystals, 83 quadrupole couplings of various elements lay typically 10% from the measured ones, and within 25% four times in five, though small ones can be far off."}, "notes": ["The gradients are for atoms at rest. Vzz is the tensor's principal value of largest size. A coupling is the size of eQVzz/h, for the isotope's tabulated quadrupole moment Q (Stone, IAEA, INDC(NDS)-0833, 2021). A site's number counts its element's sites in the structure's order."], "caution": "Some of these results are doubtful; see the notes after them.", "values": {"sites": {"Sc1": {"Vzz_1e21_V_per_m2": 0.17, "asymmetry": 0.0, "isotope": "45Sc", "quadrupole_coupling_size_MHz": 0.88, "highest_NQR_line_MHz": 0.189}, "Sc2": {"Vzz_1e21_V_per_m2": -0.05, "asymmetry": 0.0, "isotope": "45Sc", "quadrupole_coupling_size_MHz": 0.269, "highest_NQR_line_MHz": 0.058}, "Cu1": {"Vzz_1e21_V_per_m2": -0.06, "asymmetry": 0.0, "Vzz_axis": "along c", "isotope": "63Cu", "quadrupole_coupling_size_MHz": 0.334, "highest_NQR_line_MHz": 0.167}, "Cu2": {"Vzz_1e21_V_per_m2": 0.39, "asymmetry": 0.0, "Vzz_axis": "along c", "isotope": "63Cu", "quadrupole_coupling_size_MHz": 2.1, "highest_NQR_line_MHz": 1.05}, "Ag": {"Vzz_1e21_V_per_m2": -2.18, "asymmetry": 0.0}}}, "structure": {"cell": {"a": 3.266, "c": 13.267}, "sites": [["Sc", "2g", 0, 0, 0.1211], ["Sc", "2g", 0, 0, 0.3615], ["Cu", "1c", 0.5, 0.5, 0], ["Cu", "2h", 0.5, 0.5, 0.2421], ["Ag", "1d", 0.5, 0.5, 0.5]], "relaxed_in": "r²SCAN", "starting_structure": "a guess, made by putting other elements into another crystal's structure, and relaxing or resizing it with learned potentials"}, "ground_state": {"method": "r²SCAN", "program": "dft", "energy_above_hull_meV_per_atom": 2, "magnetic_order": "none"}, "notes_on_the_results": {"notes": ["At Cu1, a coarser mesh of k-points changes the gradient by 40%.", "At Cu2, a coarser mesh of k-points changes the gradient by 10%.", "By Löwdin's projections, Cu1's d orbitals hold 9.69 electrons, and dxy + dx²−y² − (dxz + dyz)/2 − dz² is 0.00, with z along the axis of Vzz; Cu2's d orbitals hold 9.68 electrons, and dxy + dx²−y² − (dxz + dyz)/2 − dz² is 0.00, with z along the axis of Vzz. These counts move charge from anions to cations, so they compare only between sites with like neighbours, and to about 0.03 electron. A positive imbalance makes Vzz more positive, but uneven p orbitals, which aren't counted, often outweigh it.", "At Sc1, Sc2 and Ag, a coarser mesh of k-points may change the gradient by up to a quarter, or by 0.04 × 10²¹ V/m² where it is small."]}, "run_times": {"this_property": ["r²SCAN single point with electric field gradients (8 atoms, 2,704 k-points): 19 s on 16 vCPUs (AMD EPYC).", "r²SCAN single point with electric field gradients (8 atoms, 1,350 k-points): 31 s on 4 vCPUs (AMD EPYC).", "r²SCAN single point (8 atoms, 676 k-points): 29 s on 4 vCPUs (AMD EPYC).", "Together these used 9.1 vCPU-minutes."]}}